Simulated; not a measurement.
{"formula": "HfZrTiNi2Pd2As4", "space_group": "Pm", "property": "orbital make-up of the electronic states", "method": {"name": "r²SCAN, with Löwdin's projections of the states", "program": "our DFT code", "known_error": "In our tests on 61 crystals, our DFT code and VASP agreed within 0.05 eV on a centre and 1 point on a share nine times in ten, but another choice of orbitals often changes a share by 10 to 60% of itself, and typically moves a centre by 0.1 eV, or by 0.3 for an early metal's d and 0.7 for a metal's p."}, "notes": ["Our DFT code projects the states on free atoms' orbitals, made orthogonal by Löwdin's method, and our own script averages over energy, so counts and shares are approximate.", "A shell's centre is the mean energy of the middle 80% of its filled states, over all its element's atoms, and its marks are the means around their 10% and 90% points. Its count includes its share of the bonds, so a formally empty shell has one too.", "Energies are from the Fermi level, and states are counted down to −12 eV, or −17 for Hf 5d, Zr 4d, Ti 3d, As 4s and As 4p. A shell may have gaps between its marks, so its centre is a mean and needn't be a level. Weight in a distant band can pull a mark far out, and the centre too.", "Densities of states are of both spins, and are converged to about 5%, except beside narrow peaks and in dips. Those at the Fermi level are averaged over about 0.1 eV, so beside a steep edge they take in its tail.", "The rest of the states lies in shells that aren't named, such as most elements' outer s, or in no orbital, as between the atoms. Most metals' empty p shells aren't projected on, so their neighbours' counts and shares take in part of that weight.", "These states are calculated without spin–orbit coupling, which would split Hf 5d."], "values": {"filled_shells": {"Hf 5d": {"electrons_per_atom": 3.2, "centre_eV": -3.21, "lower_mark_eV": null, "upper_mark_eV": -0.7}, "Zr 4d": {"electrons_per_atom": 3.1, "centre_eV": -2.95, "lower_mark_eV": -7.5, "upper_mark_eV": -0.7}, "Ti 3d": {"electrons_per_atom": 2.9, "centre_eV": -2.33, "lower_mark_eV": -6.3, "upper_mark_eV": -0.5}, "Ni 3d": {"electrons_per_atom": 8.9, "centre_eV": -2.25, "lower_mark_eV": -4.1, "upper_mark_eV": -1.0}, "Pd 4d": {"electrons_per_atom": 9.2, "centre_eV": -3.74, "lower_mark_eV": -5.6, "upper_mark_eV": -1.8}, "As 4s": {"electrons_per_atom": 1.6, "centre_eV": -12.12, "lower_mark_eV": -13.1, "upper_mark_eV": -7.7}, "As 4p": {"electrons_per_atom": 3.8, "centre_eV": -4.29, "lower_mark_eV": -6.5, "upper_mark_eV": -1.3}}, "states_at_the_fermi_level_per_eV_per_atom": 0.12, "mean_states_per_eV_per_atom_in_ranges_from_the_fermi_level": {"−1.5 to 0 eV": 0.61, "−0.3 to 0 eV": 0.17, "0 to 0.3 eV": 0.4, "0 to 1.5 eV": 0.59}, "shares_at_the_fermi_level_percent": {"Ti 3d": 23, "Ni 3d": 18, "As 4p": 17, "Zr 4d": 13, "Hf 5d": 12, "Pd 4d": 10, "As 4s": 1, "the rest": 4}, "states_at_the_fermi_level_per_eV_per_atom_of_its_element": {"Hf 5d": 0.17, "Zr 4d": 0.18, "Ti 3d": 0.31, "Ni 3d": 0.12, "Pd 4d": 0.067, "As 4s": 0.003, "As 4p": 0.058}}, "structure": {"cell": {"a": 6.377, "b": 3.792, "c": 7.48, "beta": 91.55}, "sites": [["Hf", "1a", 0, 0, 0], ["Zr", "1b", 0.0724, 0.5, 0.3707], ["Ti", "1a", 0.5018, 0, 0.8692], ["Ni", "1a", 0.3944, 0, 0.2421], ["Ni", "1b", 0.6807, 0.5, 0.1256], ["Pd", "1a", 0.8979, 0, 0.6204], ["Pd", "1b", 0.1848, 0.5, 0.7476], ["As", "1a", 0.3322, 0, 0.5537], ["As", "1a", 0.7642, 0, 0.3005], ["As", "1b", 0.3081, 0.5, 0.0689], ["As", "1b", 0.7616, 0.5, 0.8147]], "relaxed_in": "r²SCAN", "starting_structure": "a calculated one from the Open Quantum Materials Database"}, "ground_state": {"method": "r²SCAN", "program": "our DFT code", "energy_above_hull_meV_per_atom": 22, "magnetic_order": "none"}, "notes_on_the_results": {"notes": ["Part of Hf 5d lies far down, among the s bands, which pull its lower mark down to −8.5 eV, so that isn't given as a value.", "Within 1.5 eV of the Fermi level the density of states, per eV and atom and averaged over about 0.1 eV, is highest (0.88) at the lower end of that range. Within 1.5 eV of the Fermi level it is lowest (0.11) at −0.05 eV."]}, "run_times": {"this_property": ["Our DFT code, r²SCAN single point with density of states (11 atoms, 270 k-points, 1,683-point k-mesh for the density of states): 99 s on 16 vCPUs (AMD EPYC)."]}}